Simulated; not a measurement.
{"formula": "BaPt3GeSb", "space_group": "Cmcm", "property": "orbital make-up of the electronic states", "method": {"name": "r²SCAN, with Löwdin's projections of the states", "program": "our DFT code", "known_error": "In our tests on 61 crystals, our DFT code and VASP agreed within 0.05 eV on a centre and 1 point on a share nine times in ten, but another choice of orbitals often changes a share by 10 to 60% of itself, and typically moves a centre by 0.1 eV, or by 0.3 for an early metal's d and 0.7 for a metal's p."}, "notes": ["Our DFT code projects the states on free atoms' orbitals, made orthogonal by Löwdin's method, and our own script averages over energy, so counts and shares are approximate.", "A shell's centre is the mean energy of the middle 80% of its filled states, over all its element's atoms, and its marks are the means around their 10% and 90% points. Its count includes its share of the bonds, so a formally empty shell has one too.", "Energies are from the Fermi level, and states are counted down to −12 eV, or −17 for Ba 5p, Ge 4s, Ge 4p, Sb 5s and Sb 5p. A shell may have gaps between its marks, so its centre is a mean and needn't be a level. Weight in a distant band can pull a mark far out, and the centre too.", "Densities of states are of both spins, and are converged to about 5%, except beside narrow peaks and in dips. Those at the Fermi level are averaged over about 0.1 eV, so beside a steep edge they take in its tail.", "The rest of the states lies in shells that aren't named, such as most elements' outer s, or in no orbital, as between the atoms. Most metals' empty p shells aren't projected on, so their neighbours' counts and shares take in part of that weight.", "The empty d shell of Ba is projected on for the shares, and not for the counts.", "The d shell of Ba is wide enough to take in part of the neighbours' states, so its weight at the Fermi level can be too high.", "These states are calculated without spin–orbit coupling, which would split Ba 5p, Pt 5d and Sb 5p."], "values": {"filled_shells": {"Ba 5p": {"electrons_per_atom": 6.0, "centre_eV": -13.98, "lower_mark_eV": -14.1, "upper_mark_eV": -13.9}, "Pt 5d": {"electrons_per_atom": 9.2, "centre_eV": -3.26, "lower_mark_eV": -5.3, "upper_mark_eV": -2.0}, "Ge 4s": {"electrons_per_atom": 1.5, "centre_eV": -9.63, "lower_mark_eV": -10.9, "upper_mark_eV": -3.4}, "Ge 4p": {"electrons_per_atom": 2.9, "centre_eV": -4.15, "lower_mark_eV": -6.3, "upper_mark_eV": -1.0}, "Sb 5s": {"electrons_per_atom": 1.6, "centre_eV": -10.26, "lower_mark_eV": -11.6, "upper_mark_eV": -4.4}, "Sb 5p": {"electrons_per_atom": 3.5, "centre_eV": -4.0, "lower_mark_eV": -6.4, "upper_mark_eV": -0.9}}, "states_at_the_fermi_level_per_eV_per_atom": 0.37, "mean_states_per_eV_per_atom_in_ranges_from_the_fermi_level": {"−1.5 to 0 eV": 0.35, "−0.3 to 0 eV": 0.26, "0 to 0.3 eV": 0.36, "0 to 1.5 eV": 0.39}, "shares_at_the_fermi_level_percent": {"Pt 5d": 26, "Sb 5p": 19, "Ge 4p": 15, "Ba 5d": 15, "Sb 5s": 3, "Ge 4s": 2, "the rest": 20}, "states_at_the_fermi_level_per_eV_per_atom_of_its_element": {"Ba 5d": 0.32, "Pt 5d": 0.19, "Ge 4s": 0.035, "Ge 4p": 0.34, "Sb 5s": 0.075, "Sb 5p": 0.42}}, "structure": {"cell": {"a": 6.879, "b": 13.29, "c": 6.575}, "sites": [["Ba", "4c", 0, 0.2307, 0.25], ["Pt", "4c", 0, 0.7362, 0.25], ["Pt", "8e", 0.2056, 0, 0], ["Ge", "4c", 0, 0.9146, 0.25], ["Sb", "4c", 0, 0.544, 0.25]], "relaxed_in": "r²SCAN", "starting_structure": "a calculated one from the Alexandria database"}, "ground_state": {"method": "r²SCAN", "program": "our DFT code", "energy_above_hull_meV_per_atom": 91, "magnetic_order": "none"}, "notes_on_the_results": {"notes": ["Within 1.5 eV of the Fermi level the density of states, per eV and atom and averaged over about 0.1 eV, is highest (0.56) at −1.40 eV. Within 1.5 eV of the Fermi level it is lowest (0.18) at −0.40 eV."]}, "run_times": {"this_property": ["Our DFT code, r²SCAN single point with density of states, 2 runs (12 atoms, 6×6×6 k-mesh, 1,210-point k-mesh for the density of states): 47 to 61 s each on 16 vCPUs (Intel Xeon).", "Of these, the runs added for the analysis of the shells (methods run: r²SCAN) used 13 vCPU-minutes.", "Of these, the runs added for the analysis of the Fermi level (methods run: r²SCAN) used 16 vCPU-minutes.", "A calculation may also rest on runs that weren't added for it."]}}